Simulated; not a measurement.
{"series": "Y on Ga in GaAs", "what_changes": "the dopant's concentration, and with it the shape of its ordered array", "about": "These values are gathered from the members' own records, and the series may have further members that aren't given here. A pair of members is compared in the methods that have both. The methods disagree on it if two put it in opposite orders, each by more than any stated margin, and it's otherwise too close to tell if one is within that margin. Signs are counted likewise. A percentage is null where the mean size is within the margin. Agreement between methods doesn't show that they're right.", "quantities": [{"quantity": "free electrons for each dopant, with holes negative", "methods_and_checks": ["Plane-wave PAW calculations in VASP 6.6.1 (our patched build) of ordered supercells with the undoped lattice, on r²SCAN's structures (with rVV10 in a layered host), with no spin–orbit coupling. Our own script unfolds their bands onto the host's."], "members": [{"member": "1.56% of the Ga sites (3.4×10²⁰ cm⁻³)", "r²SCAN": 0.0, "TASK": 0.0, "LAK": 0.0}, {"member": "3.12% of the Ga sites (6.9×10²⁰ cm⁻³)", "HSE06": 0.0, "r²SCAN": 0.0, "TASK": 0.0, "LAK": 0.0}, {"member": "6.25% of the Ga sites (1.4×10²¹ cm⁻³)", "HSE06": 0.0, "r²SCAN": 0.0, "TASK": 0.0, "LAK": 0.0}], "agreement": {"margin": 0.15, "all methods": {"on_each_member's_sign": {"agree": 0, "disagree": 0, "too_close_to_tell": 3}, "on_each_pair's_order": {"agree": 0, "disagree": 0, "too_close_to_tell": 3}}, "TASK against r²SCAN": {"on_each_member's_sign": {"agree": 0, "disagree": 0, "too_close_to_tell": 3}, "on_each_pair's_order": {"agree": 0, "disagree": 0, "too_close_to_tell": 3}, "mean_difference": 0.0, "mean_absolute_difference_as_percent_of_the_mean_size": null, "mean_absolute_difference_in_changes_between_members_as_percent_of_their_mean_size": null}, "LAK against r²SCAN": {"on_each_member's_sign": {"agree": 0, "disagree": 0, "too_close_to_tell": 3}, "on_each_pair's_order": {"agree": 0, "disagree": 0, "too_close_to_tell": 3}, "mean_difference": 0.0, "mean_absolute_difference_as_percent_of_the_mean_size": null, "mean_absolute_difference_in_changes_between_members_as_percent_of_their_mean_size": null}, "HSE06 against r²SCAN": {"on_each_member's_sign": {"agree": 0, "disagree": 0, "too_close_to_tell": 2}, "on_each_pair's_order": {"agree": 0, "disagree": 0, "too_close_to_tell": 1}, "mean_difference": 0.0, "mean_absolute_difference_as_percent_of_the_mean_size": null, "mean_absolute_difference_in_changes_between_members_as_percent_of_their_mean_size": null}}}, {"quantity": "the gap between the cell's own filled and empty bands, at the undoped lattice, in eV", "methods_and_checks": ["Plane-wave PAW calculations in VASP 6.6.1 (our patched build) of ordered supercells with the undoped lattice, on r²SCAN's structures (with rVV10 in a layered host), with no spin–orbit coupling. Our own script unfolds their bands onto the host's. It's over the k-points that were run, and counts the dopant's own bands. It's negative where they overlap, and isn't given where the carriers are clearly free or a band is partly filled. "], "members": [{"member": "1.56% of the Ga sites (3.4×10²⁰ cm⁻³)", "r²SCAN": 0.972, "TASK": 1.581, "LAK": 1.454}, {"member": "3.12% of the Ga sites (6.9×10²⁰ cm⁻³)", "HSE06": 1.388, "r²SCAN": 1.01, "TASK": 1.616, "LAK": 1.482}, {"member": "6.25% of the Ga sites (1.4×10²¹ cm⁻³)", "HSE06": 1.525, "r²SCAN": 1.149, "TASK": 1.752, "LAK": 1.599}], "agreement": {"margin": 0.01, "all methods": {"on_each_member's_sign": {"agree": 3, "disagree": 0}, "on_each_pair's_order": {"agree": 3, "disagree": 0}}, "TASK against r²SCAN": {"on_each_member's_sign": {"agree": 3, "disagree": 0}, "on_each_pair's_order": {"agree": 3, "disagree": 0}, "mean_difference": 0.606, "mean_absolute_difference_as_percent_of_the_mean_size": 58.1, "mean_absolute_difference_in_changes_between_members_as_percent_of_their_mean_size": 3.4}, "LAK against r²SCAN": {"on_each_member's_sign": {"agree": 3, "disagree": 0}, "on_each_pair's_order": {"agree": 3, "disagree": 0}, "mean_difference": 0.468, "mean_absolute_difference_as_percent_of_the_mean_size": 44.8, "mean_absolute_difference_in_changes_between_members_as_percent_of_their_mean_size": 18.1}, "HSE06 against r²SCAN": {"on_each_member's_sign": {"agree": 2, "disagree": 0}, "on_each_pair's_order": {"agree": 1, "disagree": 0}, "mean_difference": 0.377, "mean_absolute_difference_as_percent_of_the_mean_size": 34.9, "mean_absolute_difference_in_changes_between_members_as_percent_of_their_mean_size": 1.4}}}, {"quantity": "the change in the gap between the host's band edges, at the undoped lattice, in eV", "methods_and_checks": ["Plane-wave PAW calculations in VASP 6.6.1 (our patched build) of ordered supercells with the undoped lattice, on r²SCAN's structures (with rVV10 in a layered host), with no spin–orbit coupling. Our own script unfolds their bands onto the host's. None of these functionals has the carriers' dynamical screening, which narrows a real doped crystal's gap, and only the hybrid has part of their exchange. The gap's narrowing by carriers missed our check: for Si in β-Ga₂O₃ and Zn in GaAs, HSE06 gave only about 12% of that inferred from measurements, and the meta-GGAs about 5%. For 11 isovalent dopants in tetrahedral hosts and In₂O₃, HSE06's change of gap, with the lattice free, always had the measured sign, and a median error of 0.02 eV, or 18% (15 to 34% in the meta-GGAs). It missed our check on the differences between one host's dopants. The array's shape matters. For 147 dopants in two shapes of cell, scaled to one concentration, r²SCAN's change of gap differed by a median of 0.012 eV (28% of it), and for one in ten by over 0.04 eV, or more than its own size. The edges are the host's own, at Γ and at Γ, and each is the mean of any states that the dopant splits, at one k-point of the cell. Its own states, a split-off one or another valley may lie further into the gap."], "members": [{"member": "1.56% of the Ga sites (3.4×10²⁰ cm⁻³)", "r²SCAN": 0.046, "TASK": 0.04, "LAK": 0.038}, {"member": "3.12% of the Ga sites (6.9×10²⁰ cm⁻³)", "HSE06": 0.084, "r²SCAN": 0.084, "TASK": 0.067, "LAK": 0.068}, {"member": "6.25% of the Ga sites (1.4×10²¹ cm⁻³)", "HSE06": 0.225, "r²SCAN": 0.224, "TASK": 0.215, "LAK": 0.195}], "agreement": {"margin": 0.01, "all methods": {"on_each_member's_sign": {"agree": 3, "disagree": 0}, "on_each_pair's_order": {"agree": 3, "disagree": 0}}, "TASK against r²SCAN": {"on_each_member's_sign": {"agree": 3, "disagree": 0}, "on_each_pair's_order": {"agree": 3, "disagree": 0}, "mean_difference": -0.0107, "mean_absolute_difference_as_percent_of_the_mean_size": 9.0, "mean_absolute_difference_in_changes_between_members_as_percent_of_their_mean_size": 6.2}, "LAK against r²SCAN": {"on_each_member's_sign": {"agree": 3, "disagree": 0}, "on_each_pair's_order": {"agree": 3, "disagree": 0}, "mean_difference": -0.0177, "mean_absolute_difference_as_percent_of_the_mean_size": 15.0, "mean_absolute_difference_in_changes_between_members_as_percent_of_their_mean_size": 11.8}, "HSE06 against r²SCAN": {"on_each_member's_sign": {"agree": 2, "disagree": 0}, "on_each_pair's_order": {"agree": 1, "disagree": 0}, "mean_difference": 0.0005, "mean_absolute_difference_as_percent_of_the_mean_size": 0.3, "mean_absolute_difference_in_changes_between_members_as_percent_of_their_mean_size": 0.7}}}, {"quantity": "the change in the gap once the lattice is free, in eV", "methods_and_checks": ["Plane-wave PAW calculations in VASP 6.6.1 (our patched build) of ordered supercells with the undoped lattice, on r²SCAN's structures (with rVV10 in a layered host), with no spin–orbit coupling. Our own script unfolds their bands onto the host's. None of these functionals has the carriers' dynamical screening, which narrows a real doped crystal's gap, and only the hybrid has part of their exchange. The gap's narrowing by carriers missed our check: for Si in β-Ga₂O₃ and Zn in GaAs, HSE06 gave only about 12% of that inferred from measurements, and the meta-GGAs about 5%. For 11 isovalent dopants in tetrahedral hosts and In₂O₃, HSE06's change of gap, with the lattice free, always had the measured sign, and a median error of 0.02 eV, or 18% (15 to 34% in the meta-GGAs). It missed our check on the differences between one host's dopants. The array's shape matters. For 147 dopants in two shapes of cell, scaled to one concentration, r²SCAN's change of gap differed by a median of 0.012 eV (28% of it), and for one in ten by over 0.04 eV, or more than its own size. The edges are the host's own, at Γ and at Γ, and each is the mean of any states that the dopant splits, at one k-point of the cell. Its own states, a split-off one or another valley may lie further into the gap. To that is added the undoped host's change of gap, in r²SCAN, under the strain that would free the doped cell."], "members": [{"member": "1.56% of the Ga sites (3.4×10²⁰ cm⁻³)", "r²SCAN": -0.014, "TASK": -0.02, "LAK": -0.022}, {"member": "3.12% of the Ga sites (6.9×10²⁰ cm⁻³)", "HSE06": -0.036, "r²SCAN": -0.036, "TASK": -0.053, "LAK": -0.052}, {"member": "6.25% of the Ga sites (1.4×10²¹ cm⁻³)", "HSE06": -0.015, "r²SCAN": -0.016, "TASK": -0.025, "LAK": -0.045}], "agreement": {"margin": 0.01, "all methods": {"on_each_member's_sign": {"agree": 3, "disagree": 0}, "on_each_pair's_order": {"agree": 1, "disagree": 0, "too_close_to_tell": 2}}, "TASK against r²SCAN": {"on_each_member's_sign": {"agree": 3, "disagree": 0}, "on_each_pair's_order": {"agree": 2, "disagree": 0, "too_close_to_tell": 1}, "mean_difference": -0.0107, "mean_absolute_difference_as_percent_of_the_mean_size": 48.5, "mean_absolute_difference_in_changes_between_members_as_percent_of_their_mean_size": 50.0}, "LAK against r²SCAN": {"on_each_member's_sign": {"agree": 3, "disagree": 0}, "on_each_pair's_order": {"agree": 1, "disagree": 0, "too_close_to_tell": 2}, "mean_difference": -0.0177, "mean_absolute_difference_as_percent_of_the_mean_size": 80.3, "mean_absolute_difference_in_changes_between_members_as_percent_of_their_mean_size": 95.5}, "HSE06 against r²SCAN": {"on_each_member's_sign": {"agree": 2, "disagree": 0}, "on_each_pair's_order": {"agree": 1, "disagree": 0}, "mean_difference": 0.0005, "mean_absolute_difference_as_percent_of_the_mean_size": 1.9, "mean_absolute_difference_in_changes_between_members_as_percent_of_their_mean_size": 5.0}}}, {"quantity": "the lattice's mean linear strain over the dopants' density, in Å³", "methods_and_checks": ["r²SCAN in VASP 6.6.1 (our patched build): the stress of an ordered supercell, relaxed at the undoped lattice, over the host's stiffness. Against measured lattices, for 17 dopants in Si, Ge, diamond, GaAs, GaSb and two oxides, the median error in the strain over the dopants' density was 0.25 Å³, or 9%, with every sign right, which passed our check. In those oxides, Nb's in SrTiO₃ was 1% too large, and Sn's in In₂O₃ 37% too small. It has no layered host."], "members": [{"member": "1.56% of the Ga sites (3.4×10²⁰ cm⁻³)", "r²SCAN": 7.29}, {"member": "3.12% of the Ga sites (6.9×10²⁰ cm⁻³)", "r²SCAN": 7.3}, {"member": "6.25% of the Ga sites (1.4×10²¹ cm⁻³)", "r²SCAN": 7.28}]}]}